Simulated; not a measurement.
{"formula": "U3HfZr2N6", "space_group": "C2/m", "property": "magnetic ground state among collinear orders", "method": {"name": "r²SCAN", "program": "dft", "known_error": "On compounds of Ce, Yb and the actinides in our tests, it told rightly whether a magnet has a net moment or is an antiferromagnet in 29 of 41, and gave moments to 30 of 43 that have no magnetic order. Its competing phases and elements may have used any of our builds. Put on one zero, their energies agreed within 0.13 meV per atom in nine of ten, but about one magnetic run in fifty ended in another state."}, "notes": ["The moments are spins alone, and a site's is that within a sphere whose radius is about 0.4 of its atom's shortest bond.", "A label such as U1 counts that element's sites, in the structure's order.", "The values with spin–orbit coupling rest on a further run, with no atom moved and the spins started along c. All the others leave it out. A small change in an actinide's spin doesn't show that the coupling matters little.", "The polarisation is averaged over about 0.1 eV.", "A partly filled 5f shell has several states in r²SCAN, and a calculation can end in one that is up to 0.1 eV per atom above the lowest, with another gap and another ranking of the magnetic orders. In our tests, r²SCAN's volumes for metals with moments on uranium ran from 4% too small to 7% too large. In our tests against measurement, r²SCAN bound U₂N₃ too strongly, by 0.12 to 0.15 eV per atom, though it had UN's formation energy right.", "The moments on uranium are the spins alone, without the orbital moment, which opposes the spin and is usually as large or larger. The real moments on uranium, and their order, may be quite different, and in many such metals they vanish.", "DFT can miss strong correlation in the 5f bands of uranium, so the real states at the Fermi level may be quite different.", "r²SCAN can give a metal moments that are too large, or that the real one lacks, and can choose the wrong order."], "caution": "Some of these results are doubtful; see the notes after them.", "structure": {"cell": {"a": 5.678, "b": 9.834, "c": 6.007, "beta": 108.36}, "sites": [["U", "2a", 0, 0, 0], ["U", "4g", 0, 0.3328, 0], ["Hf", "2d", 0, 0.5, 0.5], ["Zr", "4h", 0, 0.1666, 0.5], ["N", "4i", 0.2455, 0, 0.7222], ["N", "8j", 0.2381, 0.3357, 0.7216]], "relaxed_in": "r²SCAN", "starting_structure": "a calculated one from the Alexandria database"}, "values": {"magnetic_order": "ferromagnetic", "kind_of_order_is_decided_in_this_method": true, "net_moment_μB_per_formula_unit": 6.46, "magnetisation_T": 0.47, "site_moments_μB": {"U1": 1.65, "U2": 1.65, "N1": -0.05, "N2": -0.05}, "spin_polarisation_at_fermi_level_percent": 8, "with_spin_orbit": {"sizes_of_spin_moments_μB": {"U": 1.52}, "net_spin_moment_μB_per_formula_unit": 6.02}, "without_it_on_the_same_k_points": {"sizes_of_spin_moments_μB": {"U": 1.63}, "net_spin_moment_μB_per_formula_unit": 6.36}, "list_of_orders": [{"order": "parallel spins", "energy_meV_per_magnetic_atom": 0}, {"order": "spins opposed in none of the U2–U2 pairs at 3.27 Å, none of the U1–U2 pairs at 3.28 Å and all of the U1–U1 pairs at 6.00 Å", "energy_meV_per_magnetic_atom": 8.7}, {"order": "spins opposed in half of the U2–U2 pairs at 3.27 Å, 1/3 of the U1–U2 pairs at 3.28 Å and half of the U1–U1 pairs at 6.00 Å", "energy_meV_per_magnetic_atom": 85}, {"order": "spins opposed in all of the U2–U2 pairs at 3.27 Å, 1/3 of the U1–U2 pairs at 3.28 Å and none of the U1–U1 pairs at 6.00 Å", "energy_meV_per_magnetic_atom": 118}]}, "ground_state": {"method": "r²SCAN", "program": "dft", "energy_above_hull_meV_per_atom": 1}, "notes_on_the_results": {"notes": ["By their coarse meshes of k-points, the list's energies can be several meV off.", "This is the lowest state found from 16 collinear starts. The list's distances and energies, per U, are from rougher runs with fewer k-points, on the structure relaxed from parallel spins. With the two compared states relaxed and with the full k-points, the best other state lies 7.6 meV per U higher. The list leaves out further states, from +113 up."]}}